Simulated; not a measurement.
{"formula": "AuGeF6", "space_group": "P-1", "property": "magnetic ground state among collinear orders", "method": {"name": "r²SCAN+rVV10", "program": "dft", "known_error": "On insulators without a U in our tests, it told rightly whether a magnet has a net moment or is an antiferromagnet in 124 of 135, missed measured ordered moments by 0.4 μB on average, and gave an order to 9 of 22 that really have none. Its competing phases and elements may have used one too. Put on one zero, their energies agreed within 0.13 meV per atom in nine of ten, but about one magnetic run in fifty ended in another state."}, "notes": ["The moments are spins alone, and a site's is that within a sphere whose radius is about 0.4 of its atom's shortest bond.", "A label such as F2 counts that element's sites, in the structure's order.", "The values with spin–orbit coupling rest on a further run, with no atom moved and the spins started along c. All the others leave it out.", "Without a U, the gap in r²SCAN+rVV10 of a compound with moments on an open d shell can be several times too narrow.", "With spin–orbit coupling a gap in r²SCAN+rVV10 is usually too narrow, so it needn't be nearer the real one than the gap without."], "caution": "Some of these results are doubtful; see the notes after them.", "values": {"magnetic_order": "antiferromagnetic", "kind_of_order_is_decided_in_this_method": true, "net_moment_μB_per_formula_unit": 0.0, "site_moments_μB": {"Au": [0.62, -0.62], "F2": [0.07, -0.07], "F3": [0.07, -0.07]}, "with_spin_orbit": {"sizes_of_spin_moments_μB": {"Au": 0.58}}, "without_it_on_the_same_k_points": {"sizes_of_spin_moments_μB": {"Au": 0.62}}, "list_of_orders": [{"order": "the ground state's order (spins opposed in none of the Au–Au pairs at 4.89 Å, all at 5.04 Å and all at 5.24 Å)", "energy_meV_per_magnetic_atom": -1.3}, {"order": "spins opposed in all of the Au–Au pairs at 4.89 Å, all at 5.04 Å and all at 5.24 Å", "energy_meV_per_magnetic_atom": -1.0}, {"order": "spins opposed in none of the Au–Au pairs at 4.89 Å, none at 5.04 Å and all at 5.24 Å", "energy_meV_per_magnetic_atom": -1.0}, {"order": "spins opposed in all of the Au–Au pairs at 4.89 Å, none at 5.04 Å and all at 5.24 Å", "energy_meV_per_magnetic_atom": -1.0}, {"order": "parallel spins", "energy_meV_per_magnetic_atom": 0}]}, "structure": {"cell": {"a": 4.89, "b": 5.039, "c": 5.246, "alpha": 112.45, "beta": 91.29, "gamma": 117.49}, "sites": [["Au", "1a", 0, 0, 0], ["Ge", "1f", 0.5, 0, 0.5], ["F", "2i", 0.1396, 0.6318, 0.3044], ["F", "2i", 0.2952, 0.1719, 0.7411], ["F", "2i", 0.4416, 0.181, 0.2735]], "relaxed_in": "r²SCAN+rVV10", "starting_structure": "a calculated one from the Alexandria database"}, "ground_state": {"method": "r²SCAN+rVV10", "program": "dft", "energy_above_hull_meV_per_atom": 0}, "notes_on_the_results": {"notes": ["By their coarse meshes of k-points, the list's energies can be several meV off.", "Spins are parallel out to 4.89 Å, and opposed in all of the Au–Au pairs at 5.04 Å and in all at 5.15 Å. The spins form alternating (0 1 −1) layers, 4.1 Å apart.", "This is the lowest state found from nine collinear starts. The list's distances and energies, per Au, are from rougher runs with fewer k-points, on the structure relaxed from parallel spins. With the two compared states relaxed and with the full k-points, this state lies 1.3 meV per Au below parallel spins. The list leaves out further states, from +0.1 up."]}}